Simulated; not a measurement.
{"material": "amorphous SiO₂/largely crystalline HfO₂ with an oxide layer of 75% Pb and 25% Sr", "family": "dipole layers between amorphous silica and largely crystalline hafnia", "design": {"dopant": "Pb", "codopant": "Sr", "share": 25}, "added_cations_1e14_per_cm2": {"Pb": 5.44, "Sr": 1.81}, "method": "Learned potentials made this structure. NEP89 quenched the two films, and PET-MAD relaxed them, and then, with every mass set to 25 u, melted the middle of the stack at 5000 K, held it at 3200 K for 4.5 ps, cooled it to 1400 K in 9 ps and then to 100 K, and relaxed it. r²SCAN at 500 eV (PAW, Γ point, dipole correction) then relaxed it for up to 12 steps, towards 0.12 eV/Å. Atoms tagged 0 stayed where the potentials put them, and those tagged 2 moved as one body. The undoped stacks' and crystalline oxides' values were calculated beforehand in the DFT code, with the same PAW files. A threshold shift is the vacuum step of a blank, which is the same stack with a layer of HfO₂, less this stack's.", "check_against_measurements": "This method missed its check: for six elements, differences between mean shifts were 0.32 V off, where 0.25 was allowed and predicting no change gives 0.44. That supports a large change's direction, and not its size. The other quantities are unchecked. No measured shift was compared for Pb. Measured with Sr alone, in other stacks: the most negative of five caps of unknown dose (Kirsch et al., Applied Physics Letters, 2008), whose shifts were 0.25 to 0.6 V in size (Sivasubramani et al., VLSI Symposium 2007).", "limits": "There is no silicon channel, gate metal or fixed charge, and the layer was put at the interface by hand. The potentials have no explicit long-range electrostatics. PET-MAD's energies favour large dipoles more than r²SCAN's do, so it probably exaggerates differences between layers. The slab's free faces can set its gap. The melt's height is fixed by an assumed volume for each oxide, which the added thickness mostly repeats.", "note": "This is one small glass. Its step scatters from glass to glass by 0.6 to 1.2 V, depending on the layer, so only the mean of many is a prediction. A state's shares are as the DFT code divides it among the atoms, and another division would give other shares.", "zero_of_the_shifts": "The blank only adds HfO₂ to HfO₂, which should shift nothing, yet its vacuum step lies 0.26 ± 0.05 V from that of the stack with no layer, for an unknown cause. So the zero of these shifts is unsure by about that much, and those from the blank were mostly more negative than the measured ones.", "threshold_shift_of_all_cells_V": {"mean": -1.01, "standard_error": 0.082, "cells": 128, "mean_from_the_stack_with_no_layer": -0.745}, "r2SCAN": {"vacuum_step_hafnia_less_silica_eV": -0.888, "slab_gap_eV": 3.783, "highest_filled_state_shares": {"O": 0.73, "Si": 0.02, "Hf": 0.03, "Pb": 0.22, "Sr": 0.01}, "lowest_empty_state_shares": {"O": 0.43, "Si": 0.02, "Hf": 0.03, "Pb": 0.51, "Sr": 0.01}, "threshold_shift_V": -0.657, "largest_force_left_eV_per_angstrom": 0.073, "dopants": {"Pb": {"effective_coordination_number": 3.49, "oxygen_bond_angstrom": 2.378, "share_of_its_oxygens_on_Si": 0.58, "share_of_its_oxygens_on_Hf": 0.47}, "Sr": {"effective_coordination_number": 4.13, "oxygen_bond_angstrom": 2.477, "share_of_its_oxygens_on_Si": 0.8, "share_of_its_oxygens_on_Hf": 0.3}}, "Si_O_Si_bridges": 40, "oxygens_on_one_Si": 16, "O_O_bonds": 0}, "structure_from_the_learned_potentials": {"cell_angstrom": [10.5, 10.5, 30.0], "elements": "O Si Si Si O O O Si O O O O O O O Si O O Si Si O O Si O O Si O O Si O Si O Si O Si O O O Si O O O O O Si Si O O O Si O O O O Si O O Si O O O O O Si O Si O Si Si Si O O O O O Hf O Hf O O Hf Hf Hf Hf Hf O O O Hf O O O O Hf O Hf O O O O O O O O O O O O O Hf O Hf Hf O Hf Hf O O O O Hf Hf O O O Hf O O Hf O Hf Hf Hf O O O Hf O O O O Hf O O O O O Pb Pb Pb Pb O O O O O Sr Sr Pb Pb", "tags": "1110101001101010110001001000111010000111111011110110101010000101001110101111211111112121212222212212122212221221222111112111222111222211221221211111111111111111", "positions_angstrom": [[6.741, 3.681, 14.191], [6.472, 10.178, 10.305], [1.308, 10.04, 16.735], [6.634, 8.382, 7.696], [1.697, 6.874, 16.381], [3.826, 2.789, 9.011], [2.902, 8.462, 11.491], [9.465, 2.589, 8.464], [0.504, 2.255, 8.0], [7.712, 6.094, 13.529], [10.01, 8.075, 11.066], [0.215, 10.23, 7.958], [5.877, 1.162, 9.935], [9.564, 5.928, 6.277], [3.483, 0.135, 12.924], [0.152, 10.073, 6.322], [0.402, 5.821, 13.261], [4.24, 2.366, 11.764], [8.408, 1.641, 6.027], [4.251, 2.934, 7.472], [5.741, 6.997, 7.698], [3.432, 2.343, 14.517], [5.97, 5.375, 7.619], [7.142, 5.053, 6.555], [6.021, 6.769, 10.868], [5.689, 0.572, 6.289], [8.088, 7.968, 7.153], [10.138, 7.206, 8.587], [0.102, 2.031, 11.06], [0.534, 3.369, 11.837], [6.973, 5.538, 10.455], [8.391, 1.663, 7.662], [4.364, 1.754, 10.231], [6.766, 9.087, 9.138], [2.854, 0.858, 6.335], [1.548, 0.157, 5.663], [4.211, 0.313, 5.619], [1.201, 1.22, 10.157], [9.91, 6.78, 10.134], [7.832, 1.504, 15.23], [2.574, 4.987, 12.096], [6.844, 4.426, 11.644], [10.183, 0.834, 12.067], [4.683, 4.481, 7.172], [6.604, 4.95, 13.18], [2.958, 7.712, 16.974], [5.369, 9.516, 11.344], [9.362, 2.385, 10.056], [3.076, 2.492, 6.41], [7.04, 2.1, 13.992], [0.607, 5.721, 10.557], [6.43, 4.784, 9.055], [8.492, 6.008, 10.227], [9.149, 4.119, 8.068], [3.747, 9.821, 11.524], [2.651, 0.53, 7.945], [2.703, 9.264, 16.411], [9.586, 7.378, 7.054], [9.504, 0.503, 5.629], [8.792, 3.213, 5.628], [6.974, 1.133, 5.438], [5.657, 1.283, 13.76], [6.045, 9.573, 6.784], [4.15, 1.607, 13.264], [5.433, 1.809, 7.326], [8.686, 4.574, 6.574], [7.89, 10.312, 11.03], [8.627, 0.429, 12.328], [0.965, 4.964, 11.992], [1.196, 0.878, 8.579], [7.911, 1.848, 12.652], [10.424, 8.464, 6.156], [8.477, 2.642, 20.917], [3.912, 3.737, 18.372], [10.181, 2.568, 18.866], [8.112, 6.671, 18.928], [10.187, 1.239, 22.746], [3.047, 3.519, 20.193], [4.924, 7.805, 20.963], [8.434, 0.263, 17.481], [5.102, 1.444, 19.096], [8.424, 1.374, 19.054], [10.356, 8.748, 20.246], [6.435, 9.057, 20.417], [6.687, 5.018, 24.135], [5.182, 5.71, 13.391], [4.938, 8.97, 24.499], [4.999, 2.828, 20.8], [4.938, 7.602, 23.029], [1.415, 7.623, 20.942], [3.182, 3.768, 22.549], [6.686, 6.486, 22.74], [10.19, 3.768, 22.552], [10.186, 5.017, 24.138], [3.184, 1.239, 22.744], [8.714, 10.241, 15.584], [4.934, 3.721, 24.5], [1.439, 8.967, 24.501], [6.788, 8.21, 18.653], [10.186, 6.487, 22.744], [1.664, 1.151, 16.987], [1.439, 3.72, 24.512], [1.436, 0.91, 24.561], [8.436, 0.913, 24.56], [1.482, 4.77, 19.815], [8.433, 6.165, 24.558], [6.694, 3.766, 22.552], [4.938, 0.911, 24.553], [6.262, 5.51, 19.378], [4.937, 2.352, 23.028], [6.694, 9.015, 22.546], [1.091, 0.979, 19.292], [1.436, 7.602, 23.026], [1.435, 6.163, 24.559], [8.437, 7.604, 23.027], [3.186, 2.424, 16.59], [3.004, 1.692, 19.273], [8.042, 5.849, 17.16], [0.186, 9.817, 15.607], [1.684, 10.087, 20.548], [10.187, 10.264, 24.132], [3.133, 8.667, 20.349], [8.351, 8.051, 20.821], [8.69, 5.099, 20.191], [3.188, 6.488, 22.744], [6.689, 10.267, 24.131], [10.189, 9.016, 22.545], [6.823, 0.464, 19.91], [6.869, 3.962, 20.424], [9.941, 7.424, 18.801], [1.436, 2.354, 23.035], [8.439, 2.356, 23.033], [3.186, 10.263, 24.131], [8.442, 3.722, 24.51], [9.72, 0.197, 20.048], [7.692, 8.565, 15.664], [3.186, 5.016, 24.136], [6.69, 1.238, 22.741], [2.995, 7.754, 18.588], [4.938, 6.164, 24.562], [8.44, 8.97, 24.502], [10.248, 3.848, 20.461], [3.186, 9.015, 22.544], [2.206, 4.091, 16.266], [8.658, 9.85, 13.505], [4.846, 1.422, 17.153], [1.335, 2.47, 20.931], [6.294, 7.828, 13.155], [2.956, 5.444, 14.411], [0.771, 8.452, 12.722], [0.786, 5.238, 17.589], [3.513, 0.363, 10.308], [0.773, 9.717, 18.224], [4.581, 10.024, 19.677], [6.824, 2.776, 18.799], [4.411, 7.201, 16.419], [9.24, 6.652, 15.221], [3.679, 6.325, 10.574], [5.751, 5.022, 17.214], [5.803, 9.114, 16.824]]}, "structure_after_r2SCAN": {"cell_angstrom": [10.5, 10.5, 30.0], "elements": "O Si Si Si O O O Si O O O O O O O Si O O Si Si O O Si O O Si O O Si O Si O Si O Si O O O Si O O O O O Si Si O O O Si O O O O Si O O Si O O O O O Si O Si O Si Si Si O O O O O Hf O Hf O O Hf Hf Hf Hf Hf O O O Hf O O O O Hf O Hf O O O O O O O O O O O O O Hf O Hf Hf O Hf Hf O O O O Hf Hf O O O Hf O O Hf O Hf Hf Hf O O O Hf O O O O Hf O O O O O Pb Pb Pb Pb O O O O O Sr Sr Pb Pb", "tags": "1110101001101010110001001000111010000111111011110110101010000101001110101111211111112121212222212212122212221221222111112111222111222211221221211111111111111111", "positions_angstrom": [[6.594, 3.382, 14.128], [6.489, 10.171, 10.294], [1.1, 9.236, 16.512], [6.634, 8.382, 7.696], [1.413, 6.035, 16.253], [3.826, 2.789, 9.011], [3.032, 8.213, 11.322], [9.465, 2.589, 8.464], [0.504, 2.255, 8.0], [7.567, 5.821, 13.58], [10.032, 7.972, 11.08], [0.215, 10.23, 7.958], [5.854, 1.142, 9.93], [9.564, 5.928, 6.277], [3.425, -0.134, 12.814], [0.152, 10.073, 6.322], [0.152, 5.773, 13.16], [4.122, 2.193, 11.757], [8.408, 1.641, 6.027], [4.251, 2.934, 7.472], [5.741, 6.997, 7.698], [3.452, 1.93, 14.523], [5.97, 5.375, 7.619], [7.142, 5.053, 6.555], [6.134, 6.664, 10.913], [5.689, 0.572, 6.289], [8.088, 7.968, 7.153], [10.138, 7.206, 8.587], [0.102, 1.968, 11.064], [0.478, 3.294, 11.889], [7.051, 5.427, 10.461], [8.391, 1.663, 7.662], [4.313, 1.647, 10.197], [6.766, 9.087, 9.138], [2.854, 0.858, 6.335], [1.548, 0.157, 5.663], [4.211, 0.313, 5.619], [1.25, 1.236, 10.152], [9.948, 6.704, 10.119], [7.674, 1.14, 15.242], [2.448, 4.943, 12.235], [6.889, 4.234, 11.57], [10.219, 0.728, 12.03], [4.683, 4.481, 7.172], [6.532, 4.671, 13.115], [2.699, 6.875, 16.774], [5.436, 9.462, 11.336], [9.379, 2.348, 10.051], [3.076, 2.492, 6.41], [6.991, 1.81, 13.967], [0.634, 5.618, 10.511], [6.43, 4.784, 9.055], [8.564, 5.871, 10.215], [9.149, 4.119, 8.068], [3.787, 9.61, 11.399], [2.651, 0.53, 7.945], [2.446, 8.4, 16.133], [9.586, 7.378, 7.054], [9.504, 0.503, 5.629], [8.792, 3.213, 5.628], [6.974, 1.133, 5.438], [5.66, 0.969, 13.562], [6.045, 9.573, 6.784], [4.123, 1.296, 13.189], [5.433, 1.809, 7.326], [8.686, 4.574, 6.574], [7.947, 10.346, 10.908], [8.67, 0.303, 12.262], [0.855, 4.901, 11.995], [1.196, 0.878, 8.579], [7.995, 1.709, 12.712], [10.424, 8.464, 6.156], [8.324, 1.783, 20.803], [3.975, 2.724, 18.337], [10.025, 1.695, 18.748], [7.938, 5.857, 18.851], [10.025, 0.344, 22.618], [2.891, 2.627, 20.074], [4.751, 6.923, 20.826], [8.278, -0.468, 17.349], [4.952, 0.617, 18.966], [8.257, 0.536, 18.98], [10.19, 7.878, 20.16], [6.236, 8.222, 20.308], [6.525, 4.123, 24.007], [5.051, 5.347, 13.178], [4.776, 8.075, 24.371], [4.837, 1.927, 20.713], [4.776, 6.707, 22.901], [1.266, 6.736, 20.807], [3.021, 2.872, 22.421], [6.525, 5.591, 22.612], [10.028, 2.872, 22.424], [10.024, 4.121, 24.01], [3.023, 0.343, 22.616], [8.498, 9.779, 15.422], [4.772, 2.826, 24.372], [1.278, 8.072, 24.373], [6.627, 7.41, 18.546], [10.024, 5.591, 22.616], [1.498, 0.324, 16.71], [1.277, 2.825, 24.384], [1.274, 0.014, 24.433], [8.275, 0.018, 24.432], [1.344, 3.867, 19.647], [8.271, 5.27, 24.43], [6.532, 2.87, 22.424], [4.776, 0.016, 24.425], [6.124, 4.68, 19.286], [4.775, 1.457, 22.9], [6.532, 8.12, 22.418], [0.906, 0.092, 19.115], [1.274, 6.706, 22.898], [1.274, 5.268, 24.431], [8.276, 6.708, 22.899], [3.074, 1.609, 16.602], [2.793, 0.839, 19.026], [7.811, 5.193, 17.01], [-0.098, 9.006, 15.44], [1.505, 9.197, 20.371], [10.025, 9.368, 24.004], [2.974, 7.793, 20.2], [8.172, 7.167, 20.708], [8.555, 4.214, 20.027], [3.027, 5.592, 22.616], [6.527, 9.372, 24.003], [10.027, 8.121, 22.417], [6.655, -0.384, 19.79], [6.715, 3.11, 20.311], [9.765, 6.604, 18.682], [1.274, 1.459, 22.907], [8.277, 1.461, 22.905], [3.024, 9.368, 24.003], [8.28, 2.826, 24.382], [9.553, -0.691, 19.906], [7.437, 8.147, 15.402], [3.024, 4.121, 24.008], [6.528, 0.343, 22.613], [2.838, 7.0, 18.382], [4.777, 5.268, 24.434], [8.278, 8.075, 24.374], [10.112, 2.972, 20.338], [3.024, 8.12, 22.416], [2.086, 3.253, 16.507], [8.586, 9.642, 13.349], [4.717, 0.443, 17.032], [1.196, 1.58, 20.802], [6.236, 7.605, 13.129], [3.157, 4.624, 14.407], [0.871, 8.128, 12.733], [0.506, 4.356, 17.439], [3.536, 0.204, 10.219], [0.6, 8.896, 18.005], [4.405, 9.2, 19.622], [6.686, 1.948, 18.682], [4.124, 6.334, 16.174], [9.219, 6.291, 15.242], [3.827, 5.998, 10.716], [5.728, 4.178, 17.078], [5.546, 8.298, 16.729]]}, "run_times": ["melt and quench of 2 cells with the learned potential PET-MAD, 64 runs (160 atoms): 2,044 to 4,398 s each on 4 vCPUs (AMD EPYC, Intel Xeon).", "r²SCAN relaxation, 128 runs (160 atoms): 132 to 1,260 s each on 16 vCPUs (AMD EPYC, Intel Xeon).", "HSE06 single point, 4 runs (160 atoms): 402 to 963 s each on 16 vCPUs (AMD EPYC, Intel Xeon)."]}